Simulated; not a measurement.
{"formula": "La5AsTe4", "space_group": "I4/mmm", "property": "phonon-limited electrical resistivity", "method": {"name": "Harmonic phonons and their coupling to the electrons by linear response in r²SCAN, without spin–orbit coupling, and then the Boltzmann equation, whose result our own script scales to the converged plasma energy", "program": "dft", "known_error": "In our tests it gave 0.35 to 1.6 times the measured resistivities of 37 compounds, and typically 0.85 times."}, "notes": ["The mesh of phonons stands for a supercell 14 Å wide. The electrons' smearing of 0.4 eV, with which the phonons were calculated, can hide a weak charge-density wave. For the sums over the Fermi surface, the phonons and their coupling were interpolated onto a much denser mesh.", "The resistivity that is given without an axis is the inverse of the conductivity's mean over directions, the mean free path is a mean too, and the plasma energy a root mean square.", "In our tests on 20 superconductors, λ in r²SCAN was typically 1.5 times the value inferred from experiment."], "caution": "Some of these results are doubtful; see the notes after them.", "structure": {"cell": {"a": 4.52, "c": 32.171}, "sites": [["La", "2a", 0, 0, 0], ["La", "4e", 0, 0, 0.2034], ["La", "4e", 0, 0, 0.4073], ["As", "2b", 0, 0, 0.5], ["Te", "4e", 0, 0, 0.101], ["Te", "4e", 0, 0, 0.3042]], "relaxed_in": "r²SCAN+rVV10", "starting_structure": "a calculated one from the Alexandria database"}, "values": {"resistivity_300K_microohm_cm": 33, "resistivity_by_axis_300K_microohm_cm": {"a": 28, "c": 50}, "resistivity_rise_300K_percent_per_K": 0.34, "resistivity_77K_microohm_cm": 7.0, "resistivity_of_8nm_wire_along_best_of_three_axes_300K_microohm_cm": 47, "current_weighted_mean_free_path_300K_nm": 6.1, "drude_lifetime_300K_fs": 9.7, "electronic_thermal_conductivity_by_wiedemann_franz_300K_W_per_m_K": 22, "plasma_energy_eV": 3.9, "plasma_energy_by_axis_eV": {"a": 4.2, "c": 3.1}, "root_mean_square_fermi_speed_1e6_m_per_s": 0.58, "states_of_both_spins_at_fermi_level_per_eV_per_atom": 0.57, "electron_phonon_coupling_lambda": 0.37, "transport_electron_phonon_coupling": 0.43, "phonon_energy_below_which_half_of_the_transport_coupling_lies_meV": 10, "phonon_energy_below_which_half_of_the_resistivity_at_77K_lies_meV": 9.6}, "ground_state": {"method": "r²SCAN+rVV10", "program": "dft", "energy_above_hull_meV_per_atom": 22, "magnetic_order": "none"}, "notes_on_the_results": {"notes": ["The values aren't for the structure given, but for the one to which it relaxes again in r²SCAN without dispersion forces, where its volume is 1.4% larger.", "In μΩ cm, the resistivity is 1207 times the transport coupling, λ_tr, over the square of the plasma energy in eV, times 0.98 for how fully 300 K excites the phonons, and times 0.99 for the rest: the current favours the states that scatter least, and the bands change within kT of the Fermi level. The rise with temperature and the value at 77 K are by Ziman's formula, which at 77 K lay 10 to 80% above the full Boltzmann equation in our tests.", "The wire is a square one along a, the best of three directions at right angles, whose walls scatter every electron diffusely. Wires in other directions may differ: in our two tests on cubic metals, they gave up to 7% more in NiAl, and about twice as much in ReO₃.", "The mean free path isn't scaled to the converged plasma energy, and its convergence with the mesh for the Fermi surface wasn't checked. With an eighth of the points on the mesh for the Fermi surface, the resistivity comes out 4% lower, and changes by up to 4% along single directions, and the wire's differs by 2%. The full mesh's density of states is within 3% of the converged one. The phonons' own mesh wasn't refined. The phonons were calculated directly at none of the wavevectors that would double the primitive cell, so an instability there could be missed."]}, "run_times": {"this_property": ["r²SCAN single point, 2 runs (10 atoms): 15 s (25 k-points) and 47 s (256 k-points) on 4 vCPUs (Intel Xeon).", "r²SCAN relaxation (10 atoms, 128 k-points, 5 steps): 13 s on 16 vCPUs (Intel Xeon).", "r²SCAN DFPT electron–phonon coupling with its ground state, Boltzmann resistivity and Eliashberg equations (10 atoms, 72 k-points, 9-point q-mesh, 1,944-point fine k- and q-mesh): 24 min on 60 vCPUs (Intel Xeon).", "Together these used 25 vCPU-hours."]}}